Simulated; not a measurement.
{"formula": "Cs3HSe", "space_group": "Pmmn", "property": "band gap", "method": {"name": "HSE06, without phonons or spin–orbit coupling, but for the values that name the coupling", "program": "dft", "known_error": "In our tests on 150 semiconductors to which it gave 1 to 4 eV, HSE06 missed the measured gap by 0.3 eV on average, and was up to about 1 eV too narrow in ionic ones."}, "notes": ["HSE06's band edges were sought on its k-mesh, at points where the ground state's bands lie at or near their edges, and where its own levels pointed to a narrower gap. So a place that symmetry doesn't fix is usually taken from those bands, and is only rough.", "Coordinates of k are in the reciprocal axes of the conventional cell."], "values": {"band_gap_eV": 3.37, "gap_type": "indirect", "valence_top_at": "near k = (0.5, 0.19, 0)", "conduction_bottom_at": "zone-boundary point k = (0, 0, 0.5)", "least_direct_gap_eV": 3.4, "least_direct_gap_at": "zone-boundary point k = (0, 0, 0.5)", "band_gap_with_spin_orbit_eV": 3.33}, "structure": {"origin_choice": 2, "cell": {"a": 5.246, "b": 7.739, "c": 9.12}, "sites": [["Cs", "2a", 0.25, 0.25, 0.0723], ["Cs", "4e", 0.25, -0.0003, 0.6557], ["H", "2a", 0.25, 0.25, 0.4069], ["Se", "2b", 0.25, 0.75, 0.1822]], "relaxed_in": "r²SCAN+rVV10", "starting_structure": "a calculated one from the Alexandria database"}, "ground_state": {"method": "r²SCAN+rVV10", "program": "dft", "energy_above_hull_meV_per_atom": 40, "band_gap_eV": 2.85, "magnetic_order": "none"}, "notes_on_the_results": {"notes": ["The gap with spin–orbit coupling is HSE06's, less the 0.04 eV that the coupling takes from the gap in r²SCAN on this structure."]}, "run_times": {"this_property": ["HSE06 single point with band energies (10 atoms, 45 k-points, bands at 10 k-points): 21 s on 16 vCPUs (Intel Xeon).", "r²SCAN single point, 2 runs (10 atoms): 15 s (96 k-points) and 17 s (24 k-points) on 4 vCPUs (Intel Xeon).", "r²SCAN single point with band energies, 3 runs (10 atoms, 24 k-points): from 25 s (bands at 14 k-points) to 43 s (bands at 55 k-points) on 4 vCPUs (Intel Xeon), summing to 99 s.", "r²SCAN+SOC single point with band energies (10 atoms, 24 k-points, with a search for the band edges over many further k-points): 12 s on 16 vCPUs (Intel Xeon).", "Together these used 18 vCPU-minutes.", "Of these, the runs added for a study of the band edges with spin–orbit coupling (methods run: r²SCAN, r²SCAN+SOC) used 12 vCPU-minutes.", "A calculation may also rest on runs that weren't added for it."]}}